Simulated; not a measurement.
{"formula": "Li2TiGeO5", "space_group": "P4/nmm", "property": "an insulator's onset of absorption, refractive index and limiting solar efficiency", "method": {"name": "an absorption spectrum, starting from the crystal as relaxed in r²SCAN", "program": "dft", "settings": {"gap": "own", "wavelength": 589, "thickness": 500}, "run_in": "r²SCAN", "by_quantity": ["optical gap: r²SCAN with independent particles and r²SCAN's gap, where absorption reaches 1 per μm; by direct transitions alone, 0.44 eV above the indirect gap", "birefringence: r²SCAN with independent particles and r²SCAN's gap, at 589 nm; in size", "birefringence: r²SCAN with independent particles and r²SCAN's gap, at long wavelengths; in size", "electronic permittivity: r²SCAN with independent particles and r²SCAN's gap; a mean over directions", "refractive index: r²SCAN with independent particles and r²SCAN's gap, at 589 nm; a mean over directions", "refractive index: r²SCAN with independent particles and r²SCAN's gap, at long wavelengths; a mean over directions"], "in_general": "Direct transitions are summed as independent particles, usually on r²SCAN's bands, and all are moved by one shift, to the chosen method's least direct gap. Excitons, local fields, phonons and spin–orbit coupling are left out. Abbe numbers are typically a quarter too high, and absorption near the edge is often only half the measured. The DFT code gives the shifted dielectric function and the gap's transitions, from few k-points, since it interpolates by k·p theory. Our own scripts work out the absorption, indices, Kane energy and a film's limiting efficiency under NREL's ASTM G173 spectrum."}, "structure": {"origin_choice": 2, "cell": {"a": 6.603, "c": 4.432}, "sites": [["Li", "4d", 0, 0, 0], ["Ti", "2c", 0.25, 0.25, 0.3914], ["Ge", "2b", 0.75, 0.25, 0.5], ["O", "2c", 0.25, 0.25, 0.7756], ["O", "8i", 0.25, 0.5367, 0.2662]], "relaxed_in": "r²SCAN", "starting_structure": "a calculated one from the Materials Project"}, "values": {"photon_energy_at_which_absorption_reaches_1_per_μm_in_eV": "4.55 (by direct transitions alone, 0.44 eV above the indirect gap)", "height_of_the_onset_of_absorption_above_the_band_gap_in_eV": 0.44, "Kane_energy_of_the_transition_across_the_least_direct_gap_in_eV": 0.0, "spread_of_the_onset_of_absorption_between_polarisations_in_eV": 0.57, "absorption_coefficient_at_589_nm_in_per_μm": 0, "limiting_solar_efficiency_of_a_film_500_nm_thick_in_%": 0, "refractive_index_at_589_nm": 1.98, "refractive_index_at_589_nm_if_that_lies_below_the_direct_gap": 1.98, "long-wave_refractive_index_by_independent_particles": 1.93, "electronic_permittivity_by_independent_particles": 3.73, "birefringence_at_589_nm": 0.098, "birefringence_at_589_nm_if_that_lies_below_the_direct_gap": 0.098, "long-wave_birefringence_by_independent_particles": 0.093, "Abbe_number": 26.1}, "notes_on_the_results": {"notes": ["Optical spectrum by independent particles, in the DFT code with r²SCAN, without excitons, local fields, phonons or spin–orbit coupling. The least direct gap is the same as in r²SCAN, 4.34 eV. The band gap in r²SCAN is 4.11 eV, and without phonons nothing is absorbed between the two.", "The transition across r²SCAN's least direct gap, at Γ, is forbidden or nearly so: its Kane energy 2|p|²/m is under 0.01 eV. The first one at that point whose mean Kane energy is 1 eV or more lies 1.68 eV higher.", "Averaged over polarisations, absorption reaches 1 per μm (10⁴ cm⁻¹) at 4.55 eV, which is 0.44 eV above the band gap of 4.11 eV, and 10 per μm at 5.06 eV. At 589 nm (2.10 eV) there is none.", "Some polarisation reaches 1 per μm at 4.53 eV, and at 5.11 eV all of them do, a spread of 0.57 eV. By axis, it is first reached at 4.53 eV across c and 5.11 eV along c.", "Up to 11 eV, the mean ε₂ has peaks of 3.7 at 5.9 eV and 6.2 at 7.2 eV.", "With the ions held, the mean permittivity is 3.73 in the static limit, for a long-wave index of 1.93 and a birefringence of 0.093. At 589 nm the mean refractive index is 1.98 (1.95 across c and 2.05 along c), with a birefringence of 0.098. The mean index rises by 0.0376 from 656 to 486 nm, for an Abbe number of 26.1.", "So wide a gap takes little sunlight: a film 500 nm thick would have a limiting efficiency of 0.0%."]}, "run_times": {"this_calculation": ["r²SCAN single point with independent-particle optics, 2 runs (18 atoms, 90 k-points): 21 s (1 k-point for the optics, 39 empty bands) and 3.8 min (56 empty bands) on 4 vCPUs (Intel Xeon)."]}}